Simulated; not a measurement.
{"formula": "CrPd14Te", "space_group": "P4/mmm", "property": "Bader charges", "method": {"name": "r²SCAN, with Bader's analysis of the density", "program": "our DFT code", "known_error": "In our tests on over 100 crystals, our DFT code's and VASP's mean charges of an element differed by 0.01 e in the median, and by about 0.3 e at most, in perchlorates, where our DFT code's match a calculation with all the electrons."}, "notes": ["Sites are numbered by element in the order of the structure's list, and are given only where an element's atoms differ by 0.05 e or more.", "A Bader charge is not an oxidation state: in a salt it's usually smaller, and in an alloy it also counts how the atoms share the space.", "Our own script averages the atoms' charges, and gives any maximum of the density on a bond between two like atoms of a non-metal or metalloid to those atoms.", "Electrons between the atoms, as in an electride, count as an atom's unless the density has a maximum there.", "The values leave out spin–orbit coupling.", "The remaining notes are on the crystal's structure and ground state.", "r²SCAN can give a metal moments that are too large, or that the real one lacks, and can choose the wrong order."], "caution": "The crystal's structure or ground state is in some doubt; see the notes after the results.", "values": {"mean_charges_e": {"Cr": 1.03, "Pd": -0.11, "Te": 0.49}, "charges_of_unlike_sites_e": {"Pd1": -0.04, "Pd2": -0.03, "Pd3": -0.03, "Pd4": -0.19, "Pd5": -0.13}, "mean_basin_volumes_Å3": {"Cr": 10.9, "Pd": 15.4, "Te": 17.4}}, "structure": {"cell": {"a": 5.608, "c": 7.757}, "sites": [["Cr", "1a", 0, 0, 0], ["Pd", "1b", 0, 0, 0.5], ["Pd", "1d", 0.5, 0.5, 0.5], ["Pd", "2e", 0, 0.5, 0.5], ["Pd", "2f", 0, 0.5, 0], ["Pd", "8r", 0.2475, 0.2475, 0.249], ["Te", "1c", 0.5, 0.5, 0]], "relaxed_in": "r²SCAN", "starting_structure": "a calculated one from the Alexandria database"}, "ground_state": {"method": "r²SCAN", "program": "our DFT code", "energy_above_hull_meV_per_atom": 25, "magnetic_order": "ferromagnetic", "kind_of_order_is_decided_in_this_method": false}, "notes_on_the_results": {"notes": ["The remaining notes are on the crystal's structure and ground state.", "The magnetic order is undecided, since the lowest states are too close to rank with confidence."]}, "run_times": {"this_property": ["Our DFT code, r²SCAN single point with Bader charges (16 atoms, 864 k-points, spin-polarised): 2.0 min on 16 vCPUs (Intel Xeon)."]}}